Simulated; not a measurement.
{"formula": "Ba2PdCuSn4", "space_group": "Amm2", "property": "orbital make-up of the electronic states", "method": {"name": "r²SCAN, with Löwdin's projections of the states", "program": "our DFT code", "known_error": "In our tests on 61 crystals, our DFT code and VASP agreed within 0.05 eV on a centre and 1 point on a share nine times in ten, but another choice of orbitals often changes a share by 10 to 60% of itself, and typically moves a centre by 0.1 eV, or by 0.3 for an early metal's d and 0.7 for a metal's p."}, "notes": ["Our DFT code projects the states on free atoms' orbitals, made orthogonal by Löwdin's method, and our own script averages over energy, so counts and shares are approximate.", "A shell's centre is the mean energy of the middle 80% of its filled states, over all its element's atoms, and its marks are the means around their 10% and 90% points. Its count includes its share of the bonds, so a formally empty shell has one too.", "Energies are from the Fermi level, and states are counted down to −12 eV, or −17 for Ba 5p, Sn 5s and Sn 5p. A shell may have gaps between its marks, so its centre is a mean and needn't be a level. Weight in a distant band can pull a mark far out, and the centre too.", "Densities of states are of both spins, and are converged to about 5%, except beside narrow peaks and in dips. Those at the Fermi level are averaged over about 0.1 eV, so beside a steep edge they take in its tail.", "The rest of the states lies in shells that aren't named, such as most elements' outer s, or in no orbital, as between the atoms. Most metals' empty p shells aren't projected on, so their neighbours' counts and shares take in part of that weight.", "The empty d shell of Ba is projected on for the shares, and not for the counts.", "The d shell of Ba is wide enough to take in part of the neighbours' states, so its weight at the Fermi level can be too high.", "These states are calculated without spin–orbit coupling, which would split Ba 5p and Sn 5p."], "values": {"filled_shells": {"Ba 5p": {"electrons_per_atom": 6.0, "centre_eV": -13.52, "lower_mark_eV": -13.6, "upper_mark_eV": -13.0}, "Pd 4d": {"electrons_per_atom": 9.4, "centre_eV": -3.11, "lower_mark_eV": -4.2, "upper_mark_eV": -1.8}, "Cu 3d": {"electrons_per_atom": 9.8, "centre_eV": -3.02, "lower_mark_eV": -3.5, "upper_mark_eV": -2.3}, "Sn 5s": {"electrons_per_atom": 1.6, "centre_eV": -7.17, "lower_mark_eV": -9.0, "upper_mark_eV": -2.8}, "Sn 5p": {"electrons_per_atom": 3.1, "centre_eV": -2.26, "lower_mark_eV": -6.2, "upper_mark_eV": -0.4}}, "states_at_the_fermi_level_per_eV_per_atom": 0.42, "mean_states_per_eV_per_atom_in_ranges_from_the_fermi_level": {"−1.5 to 0 eV": 0.58, "−0.3 to 0 eV": 0.47, "0 to 0.3 eV": 0.38, "0 to 1.5 eV": 0.33}, "shares_at_the_fermi_level_percent": {"Sn 5p": 53, "Ba 5d": 25, "Pd 4d": 7, "Sn 5s": 5, "Cu 3d": 4, "the rest": 5}, "states_at_the_fermi_level_per_eV_per_atom_of_its_element": {"Ba 5d": 0.43, "Pd 4d": 0.22, "Cu 3d": 0.15, "Sn 5s": 0.045, "Sn 5p": 0.45}}, "structure": {"cell": {"a": 4.675, "b": 4.843, "c": 19.598}, "sites": [["Ba", "2a", 0, 0, 0], ["Ba", "2b", 0.5, 0, 0.2191], ["Pd", "2a", 0, 0, 0.7916], ["Cu", "2b", 0.5, 0, 0.4319], ["Sn", "2a", 0, 0, 0.3623], ["Sn", "2a", 0, 0, 0.653], ["Sn", "2b", 0.5, 0, 0.567], ["Sn", "2b", 0.5, 0, 0.8618]], "relaxed_in": "r²SCAN", "starting_structure": "a calculated one from the Open Quantum Materials Database"}, "ground_state": {"method": "r²SCAN", "program": "our DFT code", "energy_above_hull_meV_per_atom": 10, "magnetic_order": "none"}, "notes_on_the_results": {"notes": ["Within 1.5 eV of the Fermi level the density of states, per eV and atom and averaged over about 0.1 eV, is highest (0.70) at −0.90 eV. Within 1.5 eV of the Fermi level it is lowest (0.23) at +1.00 eV."]}, "run_times": {"this_property": ["Our DFT code, r²SCAN single point with density of states, 2 runs (8 atoms, 8×8×8 k-mesh, 14×14×14 k-mesh for the density of states): 82 to 84 s each on 16 vCPUs (AMD EPYC).", "Of these, the runs added for the analysis of the shells (methods run: r²SCAN) used 22 vCPU-minutes.", "Of these, the runs added for the analysis of the Fermi level (methods run: r²SCAN) used 22 vCPU-minutes.", "A calculation may also rest on runs that weren't added for it."]}}